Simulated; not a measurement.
{"formula": "Cs2Tl3Br5", "space_group": "C2/m", "property": "phonon spectrum", "method": {"name": "harmonic phonons by finite displacements in r²SCAN+rVV10", "program": "Our DFT code for the forces and phonopy 4.13 for the interpolation, with our own scripts for the force constants and sums", "known_error": "In our tests of r²SCAN, 11 of 136 crystals with a measured structure had an imaginary mode, and in 7 crystals whose lowest mode was at 20i to 73i cm⁻¹, VASP's lay within 9 cm⁻¹ of it."}, "notes": ["The force constants are from frozen waves at 6 distinct wavevectors, on a superlattice that is at least 9 Å across.", "The LO–TO splitting is from Born charges and ε∞ found by perturbation theory in our DFT code with r²SCAN.", "The optical frequencies at Γ are without the shift of the longitudinal modes.", "The zone's boundary is listed only where a wave doubles the cell.", "The dispersion's lines are in the reciprocal axes of the conventional cell, and run from Γ up to the wave that doubles the primitive cell. A point with * is interpolated, which is least sure for the lowest branches, and can make a real mode imaginary. At ζ = 0 the longitudinal modes have their shift for that direction. On a superlattice under 10 Å across, a low mode with * can be off by half or more, as one was in our test of HfVGe.", "A negative frequency is an imaginary one.", "Wavevectors q are in the reciprocal axes of the conventional cell.", "The vibrations are calculated without spin–orbit coupling, which can shift them with such heavy atoms.", "The remaining notes are on the crystal's structure and ground state.", "Without spin–orbit coupling, the gap in r²SCAN+rVV10 of a halide of Tl or Pb is typically about 10% too narrow.", "With spin–orbit coupling a gap in r²SCAN+rVV10 is usually too narrow, so it needn't be nearer the real one than the gap without."], "caution": "Some of these results are doubtful; see the notes after them.", "structure": {"cell": {"a": 17.483, "b": 4.639, "c": 12.357, "beta": 126.57}, "sites": [["Cs", "4i", 0.1669, 0, 0.7655], ["Tl", "2a", 0, 0, 0], ["Tl", "4i", 0.387, 0, 0.6304], ["Br", "2d", 0, 0.5, 0.5], ["Br", "4i", 0.2061, 0, 0.304], ["Br", "4i", 0.4041, 0, 0.08]], "relaxed_in": "r²SCAN+rVV10", "starting_structure": "a calculated one from the Alexandria database"}, "values": {"has_imaginary_modes": true, "most_imaginary_frequency_cm-1": -16, "most_imaginary_at": "q = (1, 0, 0)", "highest_frequency_cm-1": 124, "optical_frequencies_at_gamma_cm-1": [13, 22, 31, 32, 35, 36, 38, 46, 46, 53, 55, 62, 64, 65, 66, 67, 73, 74, 78, 79, 81, 84, 86, 90, 93, 97, 103], "highest_longitudinal_frequency_at_gamma_cm-1": 124, "frequencies_at_zone_boundary_cm-1": {"q = (1, 0, 0)": [-16, 15, 21, 23, 27, 30, 30, 33, 33, 35, 45, 48, 52, 54, 54, 58, 66, 67, 68, 75, 76, 79, 79, 80, 82, 85, 102, 106, 110, 110], "q = (1, 0, 1/2)": [-12, 13, 19, 20, 21, 27, 30, 30, 39, 42, 44, 48, 50, 59, 59, 61, 66, 69, 69, 70, 76, 78, 79, 80, 84, 87, 91, 97, 114, 115], "q = (0, 0, 1/2)": [9, 13, 17, 17, 22, 29, 29, 33, 38, 41, 44, 44, 46, 56, 59, 60, 66, 68, 70, 76, 76, 79, 79, 82, 84, 91, 91, 104, 107, 111], "q = (1/2, 1/2, 1/2)": [17, 20, 20, 22, 31, 32, 35, 38, 39, 43, 44, 47, 51, 56, 62, 62, 63, 68, 70, 73, 74, 75, 78, 80, 83, 84, 88, 90, 94, 102], "q = (1/2, 1/2, 0)": [17, 19, 21, 26, 27, 32, 33, 37, 41, 43, 47, 48, 50, 53, 61, 63, 67, 69, 71, 71, 73, 73, 79, 82, 82, 86, 88, 91, 92, 103]}, "dispersion_cm-1": {"(ζ, 0, 0)": {"ζ = 0": [0, 0, 0, 13, 22, 32, 32, 35, 36, 38, 46, 46, 53, 55, 64, 64, 65, 66, 71, 73, 77, 78, 79, 81, 86, 90, 93, 97, 103, 120], "ζ = 1/2*": [-11, 13, 16, 22, 23, 27, 29, 32, 37, 42, 42, 45, 54, 56, 59, 62, 66, 67, 67, 73, 77, 79, 80, 81, 83, 87, 95, 103, 106, 118], "ζ = 1": [-16, 15, 21, 23, 27, 30, 30, 33, 33, 35, 45, 48, 52, 54, 54, 58, 66, 67, 68, 75, 76, 79, 79, 80, 82, 85, 102, 106, 110, 110]}, "(0, ζ, 0)": {"ζ = 0": [0, 0, 0, 13, 22, 31, 32, 35, 36, 38, 46, 46, 55, 57, 62, 64, 66, 67, 67, 73, 74, 78, 79, 84, 86, 90, 93, 97, 103, 110], "ζ = 1/2*": [17, 19, 22, 27, 27, 31, 33, 38, 42, 42, 44, 48, 50, 57, 60, 63, 66, 70, 71, 73, 73, 74, 79, 80, 82, 83, 89, 91, 92, 104], "ζ = 1": [-16, 15, 21, 23, 27, 30, 30, 33, 33, 35, 45, 48, 52, 54, 54, 58, 66, 67, 68, 75, 76, 79, 79, 80, 82, 85, 102, 106, 110, 110]}, "(0, 0, ζ)": {"ζ = 0": [0, 0, 0, 13, 22, 32, 32, 35, 37, 38, 46, 46, 53, 55, 64, 64, 65, 66, 73, 73, 76, 79, 81, 83, 86, 90, 91, 97, 103, 117], "ζ = 1/4*": [6, 9, 13, 21, 22, 27, 29, 30, 40, 41, 44, 45, 55, 56, 58, 63, 65, 67, 69, 75, 77, 79, 81, 82, 85, 90, 92, 101, 104, 115], "ζ = 1/2": [9, 13, 17, 17, 22, 29, 29, 33, 38, 41, 44, 44, 46, 56, 59, 60, 66, 68, 70, 76, 76, 79, 79, 82, 84, 91, 91, 104, 107, 111]}}, "density_of_states": {"bin_width_cm-1": 10, "percent_of_modes": [1, 7, 10, 12, 10, 9, 13, 16, 11, 6, 4, 1, 0], "percent_imaginary": 0.4}, "mean_frequency_cm-1": null, "zero_point_energy_meV_per_atom": null, "vibrational_entropy_J_per_K_mol_atoms": null, "isochoric_heat_capacity_J_per_K_mol_atoms": null}, "ground_state": {"method": "r²SCAN+rVV10", "program": "our DFT code", "energy_above_hull_meV_per_atom": 53, "magnetic_order": "none"}, "notes_on_the_results": {"notes": ["There are imaginary modes at 2 of the 6 wavevectors that were calculated. The lowest calculated mode is 16i cm⁻¹ at the zone-boundary point q = (1, 0, 0). It has 46% of its kinetic energy on Br, 30% on Tl and 24% on Cs, and moves the atoms mostly along b. Br moves furthest. So the crystal would probably distort at 0 K, unless zero-point motion prevents it. Heat can make such a structure stable, which harmonic phonons can't show.", "The sums over the modes don't count as values, since they need every mode to be real. With every imaginary mode, which is 0.4% of all, taken as a real one of the same size, the sums over the zone give a mean frequency of 58 cm⁻¹, a zero-point energy of 10.8 meV per atom, and at 298 K an entropy of 60.1 and a heat capacity of 24.7 J/(K·mol of atoms)."]}, "run_times": {"this_property": ["Our DFT code, r²SCAN+rVV10 single point, 92 runs: from 6 s (10 atoms, 64 k-points) to 41 s (20 atoms, 32 k-points) on 16 vCPUs, summing to 32 min.", "Our DFT code, r²SCAN DFPT permittivity and Born charges with their ground state (10 atoms, 24 k-points, further k-points of its own for the field's response): 19 s on 16 vCPUs (Intel Xeon).", "phonopy, phonon spectrum and thermal properties from given force constants (10 atoms): 3 s on 4 vCPUs (AMD EPYC).", "phonopy, phonon density of states from given force constants (10 atoms): 2 s on 4 vCPUs (AMD EPYC).", "phonopy, phonon dispersion from given force constants (10 atoms): 2 s on 4 vCPUs (AMD EPYC).", "Together these used 8.7 vCPU-hours."]}}